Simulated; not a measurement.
{"material": "amorphous La₅₀Ti₅₀", "nominal_atomic_percent": {"La": 50.0, "Ti": 50.0}, "how_its_cells_were_made": "The learned potential PET-MAD-S 1.6 cooled 6 melts of about 100 atoms (starting temperature 1400 to 1500 K) at 11 to 12 K/ps, with its pressure corrected to DFT's, to 45% of their starting temperature, and then to 300 K in a few ps. VASP, in r²SCAN at one k-point, without spin, then relaxed each glass's atoms and volume at 0 K. So fast a quench leaves more disorder than a real glass has, and the composition may really crystallise or unmix.", "caution": "Some of these results are doubtful; see the notes after them.", "cells": 6, "density": {"method": "The volume that VASP's r²SCAN gave after the learned potential's quench.", "known_error": "Against 31 measured amorphous metals it was 3% high on average, and its root-mean-square error in a change was 9%.", "g_per_cm3": 5.76}, "resistivity": {"method": "Calculated by the Kubo–Greenwood formula, in r²SCAN without spin, by our plane-wave PAW DFT code, at 500 eV on a shifted 3×3×3 mesh. The formula's delta function is broadened to a half-width of 0.1 eV at 1/e of its height. The cells' conductivities are averaged over the axes and then over the cells. The structure is VASP's relaxed one, with no thermal motion, so the temperature enters only by the Fermi function. Spin–orbit coupling, localisation beyond the cell, and a real sample's impurities, voids and surfaces are left out.", "known_error": "It narrowly missed our bar on 93 measured amorphous metals with under 40% of Mn, Fe and Co. It was about 10% low on average, and the root-mean-square error of the logarithm was 26% (32% among films), against 53% for one constant. By a split made afterwards, the 71 that are based on transition metals give 21% against 28%, with 83% of clearly different pairs in the right order, where our bar is 85%. All ten that measure over 300 µΩ cm came out at 0.4 to 0.7 of that. Only one of the 93 held nitrogen, and none was a boride or phosphide of an early transition metal.", "numerical_tests": "In tests on other cells, a 4×4×4 mesh moved seven resistivities by −2 to +7%. In PBEsol, 200 atoms moved three glasses' by about 1%, and raised a better conductor's by 19%. Our own sum on VASP's matrix elements agreed within 3% in three cells, in r²SCAN and PBEsol.", "cautions": ["Some of these results are doubtful; see the notes after them."], "at_300_k_microohm_cm": 157.0, "its_standard_error_over_the_cells": 3.0, "by_cell_microohm_cm": {"1": 153.0, "2": 155.0, "3": 163.0, "4": 164.0, "5": 148.0, "6": 164.0}, "at_other_broadenings_microohm_cm": {"0.05 eV": 164.0, "0.2 eV": 150.0, "0.4 eV": 141.0}, "notes_on_the_results": {"cautions": ["In cells 1, 2, 3, 4, 5 and 6, the program found no broadening at which the conductivity is level at 300 K.", "Among the checked alloys that were calculated at 100 to 200 µΩ cm, one constant did as well as this method (22%), so a small difference from another such alloy may not be real."]}}, "thermal_conductivity": {"method": "The electrons' part is from the same Kubo–Greenwood sums, in r²SCAN without spin, by our plane-wave PAW DFT code. The vibrations' part is by the harmonic theory of Allen and Feldman, in r²SCAN without spin, by our plane-wave PAW DFT code. That relaxed the atoms of cells 1 and 2 again, and found the force constants by perturbation theory, at 500 eV and Γ with the levels smeared by 0.2 eV. They were interpolated to 4×4×4 wavevectors, and the theory's delta function was given a standard deviation of 0.32 to 0.33 meV. The structure is frozen at every temperature. Anharmonicity and the long free paths of sound waves are left out.", "known_error": "It failed our check on 17 totals from laboratories, with a root-mean-square error of the logarithm of 44%, against 42% for a guess from one resistivity for all. Without one paper's three Fe–Sn films, whose values are indirect, those are 27 and 39%. By a split made afterwards, the seven non-magnetic ones, all bulk glasses of Zr or Pd, give 9 and 15%, but are too few to judge by. The electrons' part has the resistivity's error. In five non-magnetic glasses the vibrations' part was 0.4 to 0.8 of what the measured total leaves after the Wiedemann–Franz law. Only room temperature was compared.", "cautions": ["Some of these results are doubtful; see the notes after them."], "total_at_300_k_w_per_m_k": 5.0, "electrons_part_at_300_k_w_per_m_k": 4.7, "their_lorenz_number_v2_per_k2": 2.47e-08, "vibrations_part_at_300_k_w_per_m_k": 0.3, "total_by_temperature_w_per_m_k": {"100 K": 1.82, "150 K": 2.61, "200 K": 3.4, "250 K": 4.2, "300 K": 5.0, "400 K": 6.63, "500 K": 8.31, "600 K": 10.0}, "notes_on_the_results": {"cautions": ["In cell 1, some interpolated modes away from Γ are imaginary, and are left out."]}}, "thermopower": {"method": "The same Kubo–Greenwood sums, in r²SCAN without spin, by our plane-wave PAW DFT code.", "known_error": "It isn't converged in the mesh or the broadening, and halving or doubling that flipped its sign in about a third of 270 alloys. In three papers' nine glasses, eight of them based on Ca or Ga, its sign was right, and its root-mean-square error was 4 µV/K, against 6 for guessing zero. It didn't follow their changes with composition.", "at_300_k_microvolt_per_k": 1.2, "its_standard_error_over_the_cells": 0.3, "at_other_broadenings_microvolt_per_k": {"0.05 eV": 0.4, "0.2 eV": 0.7}}, "density_of_states": {"method": "Our sums over the same levels, in r²SCAN without spin, by our plane-wave PAW DFT code, each broadened by exp(−x²/s²) with s = 0.15 eV, and counting both spins.", "known_error": "It wasn't checked against measurements. A measured Sommerfeld coefficient is larger than the bare one, by the electrons' coupling to vibrations and spins.", "at_the_fermi_level_per_ev_and_atom": 1.3, "bare_sommerfeld_coefficient_mj_per_k2_and_mole_of_atoms": 3.0, "by_depth_below_the_fermi_level_per_ev_and_atom": {"0.5 eV": 1.56, "1 eV": 1.59, "1.5 eV": 1.39, "2 eV": 0.85, "2.5 eV": 0.4, "3 eV": 0.2, "3.5 eV": 0.13, "4 eV": 0.11, "4.5 eV": 0.06, "5 eV": 0.04, "5.5 eV": 0.0, "6 eV": 0.0, "6.5 eV": 0.0, "7 eV": 0.0, "7.5 eV": 0.0, "8 eV": 0.0}}, "thermodynamics": {"method": "Our harmonic sums over the modes of cells 1 and 2, in r²SCAN without spin, by our plane-wave PAW DFT code, at constant volume and with no part for electrons or spins.", "known_error": "They weren't checked against measurements. They leave out anharmonicity, expansion, the glass transition and the configurational entropy.", "heat_capacity_j_per_g_k": {"100 K": 0.204, "150 K": 0.233, "200 K": 0.247, "250 K": 0.254, "300 K": 0.257, "400 K": 0.262, "500 K": 0.264, "600 K": 0.265}, "vibrational_entropy_at_300_k_j_per_k_and_mole_of_atoms": 44.3, "zero_point_energy_mev_per_atom": 22.3}, "notes_on_the_results": {"caution": ["Some or all of this alloy's cells have partly unmixed, into domains about as wide as a cell. So the values can depend on the cell's size, and needn't be a uniform glass's."]}, "run_times": ["r²SCAN ground state and Kubo–Greenwood sums in our DFT code, 6 runs (100 atoms): 725 to 851 s each on 16 vCPUs (AMD EPYC).", "r²SCAN relaxation, perturbation theory and Allen–Feldman sums in our DFT code, 2 runs (100 atoms): 5,479 to 5,915 s each on 16 vCPUs (AMD EPYC)."]}